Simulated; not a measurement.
{"formula": "Ba2HfO4", "space_group": "Pbam", "property": "electronic permittivity and Born charges", "method": {"name": "HSE06 perturbation theory, with the ions held, on the structure from r²SCAN", "program": "dft", "known_error": "In our tests of HSE06 on 19 crystals without moments, the electronic permittivity was typically 2% from the measured one, and at worst 35% too low."}, "notes": ["The indices and the reflectance, at normal incidence, hold well below the gap and above the vibrations, and the polarisability is by Clausius and Mossotti's relation. A single permittivity is a mean over directions, and the single index and the reflectance follow from the mean electronic permittivity. The principal indices are listed lowest first, and the birefringence is their spread.", "Tensors have x along a and y in the plane of a and b, and a Born tensor is that of the atom at its site's listed position, with a row for each direction of the field. An element's sites are numbered in the structure's order.", "The values leave out spin–orbit coupling.", "The remaining notes are on the crystal's structure and ground state.", "The gap in r²SCAN is typically 20 to 30% too narrow, by our tests."], "caution": "Some of these results are doubtful; see the notes after them.", "structure": {"cell": {"a": 6.434, "b": 10.695, "c": 3.423}, "sites": [["Ba", "4g", 0.0623, 0.3229, 0], ["Hf", "2b", 0, 0, 0.5], ["O", "4g", 0.1966, 0.0477, 0], ["O", "4h", 0.1274, 0.8236, 0.5]], "relaxed_in": "r²SCAN", "starting_structure": "a guess, made by putting other elements into a known structure and scaling its cell"}, "values": {"electronic_permittivity": 3.82, "refractive_index": 1.96, "principal_refractive_indices": [1.933, 1.943, 1.99], "birefringence": 0.057, "reflectance_below_the_gap": 0.105, "electronic_polarisability_Å3_per_formula_unit": 13.6, "electronic_permittivity_tensor": [[3.78, 0, 0], [0, 3.74, 0], [0, 0, 3.96]], "born_charges_e": [{"site": "Ba", "mean": 2.72, "tensor": [[3.17, 0.36, 0], [0.48, 2.57, 0], [0, 0, 2.43]]}, {"site": "Hf", "mean": 4.85, "tensor": [[3.63, -0.5, 0], [-0.68, 4.98, 0], [0, 0, 5.96]]}, {"site": "O1", "mean": -2.54, "tensor": [[-2.53, -0.37, 0], [-0.3, -2.03, 0], [0, 0, -3.06]]}, {"site": "O2", "mean": -2.61, "tensor": [[-2.46, 0.21, 0], [0.43, -3.03, 0], [0, 0, -2.34]]}]}, "ground_state": {"method": "r²SCAN", "program": "dft", "energy_above_hull_meV_per_atom": 143, "magnetic_order": "none"}, "notes_on_the_results": {"notes": ["The structure's stability wasn't tested in HSE06. In r²SCAN a vibration at Γ is imaginary, at 32i cm⁻¹.", "The remaining notes are on the crystal's structure and ground state.", "The crystal lies 143 meV per atom above another structure of this formula, one from the Materials Project in space group I4/mmm."]}, "run_times": {"this_property": ["HSE06 single point (14 atoms, 12 k-points): 13 s on 16 vCPUs (Intel Xeon).", "HSE06 DFPT permittivity and Born charges with their ground state (14 atoms, 12 k-points, further k-points of its own for the field's response): 90 s on 16 vCPUs (Intel Xeon).", "Together these used 27 vCPU-minutes."]}}